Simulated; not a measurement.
{"material": "amorphous Si₇₅Zr₂₅ oxynitride with 70% N", "family": "silicate glasses and oxynitrides", "design": {"base": "Si", "second": "Zr", "second_percent": 25, "third": null, "third_percent": 0, "fourth": null, "fourth_percent": 0, "nitrogen": 70}, "nominal_atomic_percent": {"N": 41.79, "O": 17.91, "Si": 30.22, "Zr": 10.07}, "method": "One cell of this glass, which learned potentials quenched from the melt and DFT then relaxed. One cell's values scatter about the glass's. Springs kept the hot anions from pairing. So fast a quench leaves more disorder than a real glass has, and the composition may really crystallise or unmix. VASP then calculated the cells in r²SCAN+rVV10 at one k-point, without spin. A cell counts as relaxed if no force is over 0.15 eV/Å. A learned potential proposes how the ions follow a strain or a field, and directions in which it slides are pinned. That can leave one cell's modulus a fifth too high. The moduli are Voigt's averages, an upper bound. Neighbours are counted within 1.32 times the cation's usual distance to its three nearest anions, and their means are over the cations. The mean bond length averages each kind of bond's median. The formation energy is from the elements' crystals and molecules, whose runs had their own cutoff and k-meshes, with no correction. The electrons' responses are plain r²SCAN's. The spectrum is of independent electrons on a finer mesh, with the empty bands raised by HSE06's shift. Tauc's line is fitted where α is 30,000 to 200,000 per cm, and no gap is given where it ends well below the cells' lowest transitions. The index is at 633 nm, from ε∞ in a finite field, with that spectrum's dispersion.", "check_against_measurements": {"summary": "Against measurements on dense films and bulk glasses of oxides and oxynitrides, this method's mean error, and its root-mean-square error in a change, were: density 1% low and 5% (45 cases); Young's modulus 18% low and 21% (29 cases); index 1% high and 3% (34 cases); dielectric constant κ 3% low and 37% (76 cases); Tauc gap 13% low and 23% (31 cases, and 1 with no value). Over amorphous materials of all sorts, they were 1% high and 2% for 50 bond lengths, and 1% high and 13% for 53 coordination numbers. No formation energy or thermal conductivity was compared.", "properties": {"density": {"bar": "met", "least_change_taken_as_resolved": "12%"}, "Young's modulus": {"bar": "missed, with an error in a change of 21% (23% among films), against a bar of 11% and 64% for predicting no change", "least_change_taken_as_resolved": "26%"}, "refractive index": {"bar": "missed, with an error in a change of 4.1% among films, against a bar of 3.5% and 19% for predicting no change", "least_change_taken_as_resolved": "7%"}, "dielectric constant κ": {"bar": "missed, with an error in a change of 37% (45% among films), against a bar of 15% and 90% for predicting no change", "least_change_taken_as_resolved": "57%"}, "Tauc gap": {"bar": "missed, with an error in a change of 23%, against a bar of 9% and 39% for predicting no change", "least_change_taken_as_resolved": "26%"}, "mean bond length": {"bar": "missed, with an error in a change of 2.7% among films, against a bar of 2% and 22% for predicting no change", "least_change_taken_as_resolved": "4%"}, "mean coordination number": {"bar": "missed, with an error in a change of 13% (15% among films), against a bar of 10% and 69% for predicting no change", "least_change_taken_as_resolved": "17%"}}}, "atoms_in_the_cell": {"N": 40, "O": 18, "Si": 29, "Zr": 10}, "density_g_per_cm3": 3.497, "youngs_modulus_gpa": 135.563, "mean_coordination": 4.385, "mean_bond_length_angstrom": 1.846, "formation_energy_ev_per_atom": -1.741, "static_dielectric_constant": 10.793, "refractive_index": 2.069, "tauc_gap_ev": 3.603, "bulk_modulus_gpa": 107.341, "shear_modulus_gpa": 52.563, "electronic_dielectric_constant": 4.105, "hse06_gap_between_levels_at_gamma_ev": 3.002, "failures": [], "structure_from_the_learned_potential": {"cubic_cell_side_angstrom": 10.763, "positions_angstrom": {"N": [[6.222, 10.146, 2.02], [2.859, 6.559, 0.4], [0.838, 0.72, 1.362], [8.817, 9.731, 8.006], [6.012, 1.74, 3.464], [10.538, 8.898, 10.184], [10.155, 5.64, 4.337], [3.303, 5.468, 3.601], [5.981, 6.062, 0.452], [3.759, 0.802, 1.887], [2.208, 3.744, 5.968], [6.694, 8.704, 6.711], [0.225, 5.336, 6.804], [2.507, 3.044, 0.372], [4.982, 8.44, 10.705], [7.477, 8.856, 4.242], [2.092, 7.958, 8.807], [4.927, 4.252, 5.409], [9.969, 2.156, 6.816], [2.381, 9.399, 0.505], [3.579, 1.328, 5.0], [4.741, 3.593, 1.37], [7.453, 4.182, 1.257], [0.625, 7.679, 2.698], [9.231, 10.006, 2.477], [7.262, 0.935, 6.066], [1.888, 10.107, 3.602], [4.862, 9.984, 4.35], [6.96, 10.087, 9.95], [9.41, 6.43, 1.669], [0.733, 10.692, 8.666], [0.948, 2.353, 4.14], [7.05, 7.512, 8.911], [9.372, 0.753, 10.211], [6.549, 5.69, 6.709], [5.277, 7.161, 4.653], [0.279, 8.142, 5.562], [4.415, 6.404, 8.87], [1.288, 2.791, 8.309], [2.025, 4.961, 9.018]], "O": [[7.078, 1.757, 8.979], [5.772, 3.943, 9.58], [7.163, 1.526, 0.816], [5.002, 2.666, 7.604], [0.907, 4.917, 2.173], [4.633, 1.608, 10.131], [2.599, 7.769, 4.563], [9.72, 0.146, 5.13], [1.556, 1.001, 6.396], [7.071, 5.247, 3.871], [9.568, 2.072, 1.893], [3.25, 6.003, 6.42], [2.99, 9.565, 6.264], [8.896, 2.49, 4.402], [3.919, 7.974, 2.378], [0.018, 3.064, 10.568], [8.828, 7.121, 6.514], [7.529, 8.313, 1.321]], "Si": [[2.774, 6.455, 9.466], [1.397, 9.268, 9.742], [8.809, 1.462, 5.789], [10.413, 1.656, 0.525], [6.277, 9.314, 0.552], [3.938, 2.213, 0.763], [5.63, 7.037, 9.886], [3.509, 8.092, 0.801], [6.027, 5.571, 5.05], [7.276, 9.207, 8.491], [1.404, 4.335, 7.503], [7.669, 9.474, 2.695], [1.201, 8.494, 4.012], [5.961, 8.758, 5.01], [1.473, 3.411, 9.877], [10.685, 6.072, 2.744], [3.273, 10.421, 4.883], [2.255, 10.654, 1.751], [7.686, 0.892, 10.215], [5.945, 4.376, 0.476], [7.271, 7.087, 7.241], [3.837, 7.077, 3.723], [3.321, 4.827, 5.178], [5.601, 2.363, 9.081], [5.164, 0.378, 2.918], [9.943, 10.2, 9.233], [0.584, 1.394, 7.631], [2.123, 2.097, 5.332], [10.282, 6.508, 5.798]], "Zr": [[8.817, 9.299, 5.905], [7.608, 2.594, 2.439], [4.868, 4.824, 7.618], [10.525, 3.68, 5.152], [7.483, 6.086, 2.003], [2.18, 7.861, 6.743], [9.951, 8.418, 1.324], [10.578, 0.835, 3.241], [2.825, 4.812, 1.598], [5.583, 1.931, 5.465]]}}, "structure_relaxed_by_dft": {"cubic_cell_side_angstrom": 10.693, "positions_angstrom": {"N": [[6.18, 10.079, 2.014], [2.832, 6.519, 0.408], [0.815, 0.729, 1.35], [8.755, 9.671, 7.936], [5.989, 1.716, 3.468], [10.458, 8.827, 10.081], [10.076, 5.617, 4.284], [3.276, 5.423, 3.577], [5.884, 6.037, 0.491], [3.724, 0.79, 1.896], [2.163, 3.711, 5.922], [6.628, 8.634, 6.674], [0.235, 5.328, 6.76], [2.505, 3.014, 0.373], [4.926, 8.411, 10.617], [7.441, 8.757, 4.208], [2.075, 7.906, 8.757], [4.896, 4.186, 5.37], [9.915, 2.173, 6.788], [2.34, 9.342, 0.51], [3.567, 1.313, 4.96], [4.757, 3.535, 1.387], [7.462, 4.196, 1.178], [0.672, 7.607, 2.659], [9.186, 9.938, 2.456], [7.213, 0.914, 6.063], [1.873, 10.044, 3.579], [4.832, 9.891, 4.333], [6.893, 10.046, 9.867], [9.365, 6.408, 1.625], [0.739, 10.627, 8.612], [0.958, 2.369, 4.068], [7.013, 7.458, 8.87], [9.303, 0.758, 10.144], [6.519, 5.617, 6.663], [5.272, 7.07, 4.609], [0.262, 8.1, 5.505], [4.385, 6.369, 8.8], [1.323, 2.756, 8.261], [1.991, 4.94, 8.975]], "O": [[7.035, 1.777, 8.904], [5.706, 3.922, 9.51], [7.099, 1.542, 0.827], [4.909, 2.625, 7.555], [0.899, 4.848, 2.135], [4.592, 1.562, 10.066], [2.602, 7.718, 4.547], [9.667, 0.166, 5.108], [1.524, 0.973, 6.316], [7.043, 5.107, 3.827], [9.485, 2.081, 1.894], [3.238, 5.947, 6.392], [2.971, 9.502, 6.255], [8.828, 2.502, 4.395], [3.898, 7.943, 2.372], [10.691, 3.08, 10.494], [8.766, 7.064, 6.474], [7.491, 8.264, 1.286]], "Si": [[2.755, 6.418, 9.412], [1.385, 9.222, 9.667], [8.746, 1.474, 5.784], [10.33, 1.668, 0.522], [6.229, 9.268, 0.543], [3.92, 2.178, 0.778], [5.589, 6.998, 9.833], [3.474, 8.052, 0.8], [6.009, 5.484, 5.006], [7.213, 9.157, 8.425], [1.391, 4.308, 7.465], [7.624, 9.401, 2.67], [1.201, 8.436, 3.979], [5.929, 8.672, 4.979], [1.469, 3.391, 9.82], [10.626, 6.024, 2.695], [3.247, 10.338, 4.862], [2.222, 10.593, 1.752], [7.621, 0.91, 10.153], [5.92, 4.353, 0.474], [7.226, 7.017, 7.211], [3.827, 7.023, 3.695], [3.296, 4.775, 5.145], [5.54, 2.333, 9.016], [5.129, 0.372, 2.918], [9.866, 10.138, 9.16], [0.593, 1.384, 7.58], [2.109, 2.072, 5.27], [10.206, 6.479, 5.753]], "Zr": [[8.767, 9.243, 5.85], [7.528, 2.639, 2.44], [4.838, 4.786, 7.579], [10.478, 3.689, 5.1], [7.446, 6.062, 1.984], [2.168, 7.789, 6.71], [9.934, 8.38, 1.308], [10.481, 0.851, 3.232], [2.827, 4.781, 1.589], [5.543, 1.91, 5.451]]}}, "run_times": ["melt and quench on the learned potential PET-MAD-S 1.6 (with VASP's single points, to correct its pressure), 6 runs (97 to 102 atoms): 5,364 to 7,292 s each on 4 vCPUs (AMD EPYC).", "r²SCAN+rVV10 relaxation in VASP, 6 runs (97 to 102 atoms): 173 to 358 s each on 16 vCPUs (AMD EPYC, Intel Xeon).", "r²SCAN response to a field in VASP, 4 runs (97 to 102 atoms): 667 to 1,352 s each on 16 vCPUs (AMD EPYC, Intel Xeon).", "r²SCAN+rVV10 force constants in VASP, 4 runs (97 to 102 atoms): 230 to 711 s each on 16 vCPUs (AMD EPYC).", "r²SCAN+rVV10 elastic constants in VASP, 6 runs (97 to 102 atoms): 410 to 778 s each on 16 vCPUs (AMD EPYC, Intel Xeon).", "HSE06 levels in VASP, 4 runs (97 to 102 atoms): 79 to 149 s each on 16 vCPUs (AMD EPYC, Intel Xeon).", "r²SCAN optical spectrum in VASP, 4 runs (97 to 102 atoms): 312 to 425 s each on 16 vCPUs (AMD EPYC)."]}